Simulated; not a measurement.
{"formula": "NaFe2Mo3O12", "space_group": "P-1", "property": "Bader charges", "method": {"name": "r²SCAN+U (U = 2.5 eV on Fe and 2.7 eV on Mo), with Bader's analysis of the density", "program": "our DFT code", "known_error": "In our tests on over 100 crystals, our DFT code's and VASP's mean charges of an element differed by 0.01 e in the median, and by about 0.3 e at most, in perchlorates, where our DFT code's match a calculation with all the electrons."}, "notes": ["Sites are numbered by element in the order of the structure's list, and are given only where an element's atoms differ by 0.05 e or more.", "A Bader charge is not an oxidation state: in a salt it's usually smaller, and in an alloy it also counts how the atoms share the space.", "Our own script averages the atoms' charges, and gives any maximum of the density on a bond between two like atoms of a non-metal or metalloid to those atoms.", "The remaining notes are on the crystal's structure and ground state.", "In our tests on oxides, the gap in r²SCAN with a U missed measured ones by 0.5 eV on average, and was about as often too wide as too narrow.", "r²SCAN+U can choose the wrong magnetic order, or give one to a crystal that really has none."], "caution": "The crystal's structure or ground state is in some doubt; see the notes after the results.", "structure": {"cell": {"a": 6.914, "b": 7.022, "c": 11.153, "alpha": 79.75, "beta": 84.14, "gamma": 80.85}, "sites": [["Na", "2i", 0.1566, 0.4241, 0.145], ["Fe", "2i", 0.1877, 0.8291, 0.4918], ["Fe", "2i", 0.2288, 0.22, 0.8845], ["Mo", "2i", 0.2427, 0.901, 0.1474], ["Mo", "2i", 0.275, 0.2949, 0.5454], ["Mo", "2i", 0.2939, 0.7123, 0.8161], ["O", "2i", 0.0654, 0.7509, 0.1283], ["O", "2i", 0.1172, 0.1357, 0.5095], ["O", "2i", 0.1659, 0.7622, 0.6844], ["O", "2i", 0.1855, 0.1462, 0.0681], ["O", "2i", 0.1972, 0.5046, 0.9113], ["O", "2i", 0.2097, 0.5336, 0.4709], ["O", "2i", 0.2301, 0.9151, 0.3009], ["O", "2i", 0.2572, 0.2924, 0.7063], ["O", "2i", 0.255, 0.9293, 0.8863], ["O", "2i", 0.4583, 0.3485, 0.2205], ["O", "2i", 0.4826, 0.7918, 0.5], ["O", "2i", 0.4833, 0.7947, 0.1043]], "relaxed_in": "r²SCAN+U (U = 2.5 eV on Fe and 2.7 eV on Mo)", "starting_structure": "a measured one from the Crystallography Open Database"}, "values": {"mean_charges_e": {"Na": 0.9, "Fe": 1.82, "Mo": 2.78, "O": -1.07}, "charges_of_unlike_sites_e": {"Fe1": 1.61, "Fe2": 2.03, "O1": -1.12, "O2": -1.14, "O3": -1.03, "O4": -1.11, "O5": -1.15, "O6": -1.03, "O7": -0.98, "O8": -1.1, "O9": -1.14, "O10": -0.98, "O11": -1.04, "O12": -1.06}, "mean_basin_volumes_Å3": {"Na": 8.9, "Fe": 8.4, "Mo": 11.1, "O": 16.8}}, "ground_state": {"method": "r²SCAN+U", "program": "our DFT code", "energy_above_hull_meV_per_atom": 5, "magnetic_order": "antiferromagnetic"}, "notes_on_the_results": {"notes": ["The remaining notes are on the crystal's structure and ground state.", "The crystal's relaxation moved far from the starting structure."]}, "run_times": {"this_property": ["Our DFT code, r²SCAN+U single point with Bader charges (36 atoms, 96 k-points, spin-polarised): 3.3 min on 16 vCPUs (AMD EPYC)."]}}